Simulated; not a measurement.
{"formula": "BiHP4O12", "space_group": "P-1", "property": "infrared spectrum", "method": {"name": "r²SCAN, from the harmonic vibrations at Γ and the Born charges", "program": "dft", "known_error": "In our tests of r²SCAN on 200 measured infrared and Raman lines of 41 crystals, half of the frequencies were within 1.6% and nine in ten within 7%, soft ones worst, but no intensity was compared with a measurement."}, "notes": ["By symmetry, the optical modes are 54Ag, seen in Raman spectra alone; and 51Au, seen in infrared spectra alone.", "Only a few kinds of bond are examined in naming a mode's motion, so it may also stretch others.", "The lines are at their harmonic, transverse frequencies. Stability away from Γ wasn't calculated. Intensities are areas, averaged over directions and for a mole of the formula as it's written. A relative one has the largest as 100, and is null where symmetry forbids the line. Only the main shares of the kinetic energy are given.", "Harmonic stretches of bonds to H lie several per cent above the real ones.", "The values leave out spin–orbit coupling.", "The remaining notes are on the crystal's structure and ground state.", "With spin–orbit coupling a gap in r²SCAN is usually too narrow, so it needn't be nearer the real one than the gap without."], "caution": "Some of these results are doubtful; see the notes after them.", "values": {"infrared_active_lines": 51, "strongest_line_cm-1": 1021, "its_intensity_km_per_mol": 2039, "total_intensity_km_per_mol": 17185, "highest_polar_longitudinal_frequency_cm-1": 3340, "lines": [{"frequency_cm-1": 58, "symmetry": "Ag", "relative_intensity": null, "raman_active": true, "kinetic_energy": "Bi 63%, O 24%"}, {"frequency_cm-1": 63, "symmetry": "Ag", "relative_intensity": null, "raman_active": true, "kinetic_energy": "Bi 41%, O 40%, P 19%"}, {"frequency_cm-1": 72, "symmetry": "Ag", "relative_intensity": null, "raman_active": true, "kinetic_energy": "O 45%, Bi 30%, P 25%"}, {"frequency_cm-1": 82, "symmetry": "Au", "relative_intensity": 0, "raman_active": false, "kinetic_energy": "O 74%"}, {"frequency_cm-1": 82, "symmetry": "Ag", "relative_intensity": null, "raman_active": true, "kinetic_energy": "O 48%, Bi 34%, P 17%"}, {"frequency_cm-1": 87, "symmetry": "Ag", "relative_intensity": null, "raman_active": true, "kinetic_energy": "O 43%, Bi 41%, P 15%"}, {"frequency_cm-1": 100, "symmetry": "Ag", "relative_intensity": null, "raman_active": true, "kinetic_energy": "O 66%, Bi 19%, P 16%"}, {"frequency_cm-1": 100, "symmetry": "Au", "relative_intensity": 2, "raman_active": false, "kinetic_energy": "O 65%, P 19%, Bi 16%"}, {"frequency_cm-1": 101, "symmetry": "Ag", "relative_intensity": null, "raman_active": true, "kinetic_energy": "O 79%, P 17%"}, {"frequency_cm-1": 104, "symmetry": "Au", "relative_intensity": 5, "raman_active": false, "kinetic_energy": "O 51%, Bi 31%, P 17%"}, {"frequency_cm-1": 116, "symmetry": "Au", "relative_intensity": 7, "raman_active": false, "kinetic_energy": "Bi 48%, O 35%, P 17%"}, {"frequency_cm-1": 116, "symmetry": "Ag", "relative_intensity": null, "raman_active": true, "kinetic_energy": "O 55%, P 25%, Bi 20%"}, {"frequency_cm-1": 120, "symmetry": "Au", "relative_intensity": 3, "raman_active": false, "kinetic_energy": "O 65%, Bi 23%"}, {"frequency_cm-1": 132, "symmetry": "Ag", "relative_intensity": null, "raman_active": true, "kinetic_energy": "O 66%, Bi 18%, P 16%"}, {"frequency_cm-1": 138, "symmetry": "Au", "relative_intensity": 7, "raman_active": false, "kinetic_energy": "O 59%, P 20%, Bi 19%"}, {"frequency_cm-1": 142, "symmetry": "Ag", "relative_intensity": null, "raman_active": true, "kinetic_energy": "O 74%"}, {"frequency_cm-1": 146, "symmetry": "Ag", "relative_intensity": null, "raman_active": true, "kinetic_energy": "O 79%, P 18%"}, {"frequency_cm-1": 148, "symmetry": "Au", "relative_intensity": 2, "raman_active": false, "kinetic_energy": "O 82%"}, {"frequency_cm-1": 153, "symmetry": "Au", "relative_intensity": 0, "raman_active": false, "kinetic_energy": "O 80%, P 19%"}, {"frequency_cm-1": 156, "symmetry": "Au", "relative_intensity": 4, "raman_active": false, "kinetic_energy": "O 75%"}, {"frequency_cm-1": 167, "symmetry": "Au", "relative_intensity": 4, "raman_active": false, "kinetic_energy": "O 80%"}, {"frequency_cm-1": 167, "symmetry": "Ag", "relative_intensity": null, "raman_active": true, "kinetic_energy": "O 73%, P 24%"}, {"frequency_cm-1": 171, "symmetry": "Ag", "relative_intensity": null, "raman_active": true, "kinetic_energy": "O 80%, P 17%"}, {"frequency_cm-1": 179, "symmetry": "Au", "relative_intensity": 2, "raman_active": false, "kinetic_energy": "O 78%, P 18%"}, {"frequency_cm-1": 183, "symmetry": "Ag", "relative_intensity": null, "raman_active": true, "kinetic_energy": "O 80%"}, {"frequency_cm-1": 202, "symmetry": "Au", "relative_intensity": 3, "raman_active": false, "kinetic_energy": "O 87%"}, {"frequency_cm-1": 221, "symmetry": "Ag", "relative_intensity": null, "raman_active": true, "kinetic_energy": "O 87%"}, {"frequency_cm-1": 227, "symmetry": "Au", "relative_intensity": 4, "raman_active": false, "kinetic_energy": "O 83%"}, {"frequency_cm-1": 241, "symmetry": "Ag", "relative_intensity": null, "raman_active": true, "kinetic_energy": "O 83%, P 16%"}, {"frequency_cm-1": 263, "symmetry": "Au", "relative_intensity": 0, "raman_active": false, "kinetic_energy": "O 93%"}, {"frequency_cm-1": 264, "symmetry": "Ag", "relative_intensity": null, "raman_active": true, "kinetic_energy": "O 91%"}, {"frequency_cm-1": 275, "symmetry": "Ag", "relative_intensity": null, "raman_active": true, "kinetic_energy": "O 88%"}, {"frequency_cm-1": 288, "symmetry": "Au", "relative_intensity": 3, "raman_active": false, "kinetic_energy": "O 93%"}, {"frequency_cm-1": 299, "symmetry": "Au", "relative_intensity": 0, "raman_active": false, "kinetic_energy": "O 90%"}, {"frequency_cm-1": 315, "symmetry": "Ag", "relative_intensity": null, "raman_active": true, "kinetic_energy": "O 90%"}, {"frequency_cm-1": 318, "symmetry": "Au", "relative_intensity": 1, "raman_active": false, "kinetic_energy": "O 90%"}, {"frequency_cm-1": 318, "symmetry": "Ag", "relative_intensity": null, "raman_active": true, "kinetic_energy": "O 92%"}, {"frequency_cm-1": 324, "symmetry": "Ag", "relative_intensity": null, "raman_active": true, "kinetic_energy": "O 91%"}, {"frequency_cm-1": 328, "symmetry": "Au", "relative_intensity": 3, "raman_active": false, "kinetic_energy": "O 92%"}, {"frequency_cm-1": 351, "symmetry": "Au", "relative_intensity": 6, "raman_active": false, "kinetic_energy": "O 82%, P 17%"}, {"frequency_cm-1": 356, "symmetry": "Au", "relative_intensity": 0, "raman_active": false, "kinetic_energy": "O 81%, P 18%"}, {"frequency_cm-1": 357, "symmetry": "Ag", "relative_intensity": null, "raman_active": true, "kinetic_energy": "O 80%, P 17%"}, {"frequency_cm-1": 363, "symmetry": "Ag", "relative_intensity": null, "raman_active": true, "kinetic_energy": "O 80%, P 20%"}, {"frequency_cm-1": 374, "symmetry": "Au", "relative_intensity": 4, "raman_active": false, "kinetic_energy": "O 89%"}, {"frequency_cm-1": 387, "symmetry": "Ag", "relative_intensity": null, "raman_active": true, "kinetic_energy": "O 88%"}, {"frequency_cm-1": 401, "symmetry": "Ag", "relative_intensity": null, "raman_active": true, "kinetic_energy": "O 86%"}, {"frequency_cm-1": 404, "symmetry": "Au", "relative_intensity": 5, "raman_active": false, "kinetic_energy": "O 90%"}, {"frequency_cm-1": 409, "symmetry": "Au", "relative_intensity": 6, "raman_active": false, "kinetic_energy": "O 75%, P 20%"}, {"frequency_cm-1": 412, "symmetry": "Ag", "relative_intensity": null, "raman_active": true, "kinetic_energy": "O 67%, P 31%"}, {"frequency_cm-1": 416, "symmetry": "Ag", "relative_intensity": null, "raman_active": true, "kinetic_energy": "O 91%"}, {"frequency_cm-1": 419, "symmetry": "Au", "relative_intensity": 5, "raman_active": false, "kinetic_energy": "O 63%, P 36%"}, {"frequency_cm-1": 453, "symmetry": "Ag", "relative_intensity": null, "raman_active": true, "kinetic_energy": "O 63%, P 35%"}, {"frequency_cm-1": 462, "symmetry": "Au", "relative_intensity": 12, "raman_active": false, "kinetic_energy": "O 61%, P 36%"}, {"frequency_cm-1": 464, "symmetry": "Au", "relative_intensity": 11, "raman_active": false, "kinetic_energy": "O 72%, P 28%"}, {"frequency_cm-1": 467, "symmetry": "Ag", "relative_intensity": null, "raman_active": true, "kinetic_energy": "O 62%, P 36%"}, {"frequency_cm-1": 477, "symmetry": "Au", "relative_intensity": 34, "raman_active": false, "kinetic_energy": "O 62%, P 36%"}, {"frequency_cm-1": 490, "symmetry": "Ag", "relative_intensity": null, "raman_active": true, "kinetic_energy": "O 73%, P 26%"}, {"frequency_cm-1": 495, "symmetry": "Au", "relative_intensity": 34, "raman_active": false, "kinetic_energy": "O 64%, P 35%"}, {"frequency_cm-1": 500, "symmetry": "Ag", "relative_intensity": null, "raman_active": true, "kinetic_energy": "O 57%, P 29%"}, {"frequency_cm-1": 509, "symmetry": "Ag", "relative_intensity": null, "raman_active": true, "kinetic_energy": "O 78%, P 21%"}, {"frequency_cm-1": 515, "symmetry": "Au", "relative_intensity": 9, "raman_active": false, "kinetic_energy": "O 84%"}, {"frequency_cm-1": 543, "symmetry": "Au", "relative_intensity": 3, "raman_active": false, "kinetic_energy": "O 65%, P 29%"}, {"frequency_cm-1": 546, "symmetry": "Ag", "relative_intensity": null, "raman_active": true, "kinetic_energy": "O 72%, P 27%"}, {"frequency_cm-1": 556, "symmetry": "Au", "relative_intensity": 4, "raman_active": false, "kinetic_energy": "O 63%, P 27%"}, {"frequency_cm-1": 571, "symmetry": "Ag", "relative_intensity": null, "raman_active": true, "kinetic_energy": "O 71%, P 26%"}, {"frequency_cm-1": 581, "symmetry": "Au", "relative_intensity": 3, "raman_active": false, "kinetic_energy": "O 78%, P 20%"}, {"frequency_cm-1": 588, "symmetry": "Ag", "relative_intensity": null, "raman_active": true, "kinetic_energy": "O 77%, P 22%"}, {"frequency_cm-1": 621, "symmetry": "Au", "relative_intensity": 16, "raman_active": false, "kinetic_energy": "H 52%, O 36%"}, {"frequency_cm-1": 622, "symmetry": "Ag", "relative_intensity": null, "raman_active": true, "kinetic_energy": "H 55%, O 32%", "motion": "turns OH groups"}, {"frequency_cm-1": 657, "symmetry": "Au", "relative_intensity": 0, "raman_active": false, "kinetic_energy": "O 62%, P 38%"}, {"frequency_cm-1": 673, "symmetry": "Ag", "relative_intensity": null, "raman_active": true, "kinetic_energy": "O 59%, P 38%"}, {"frequency_cm-1": 715, "symmetry": "Ag", "relative_intensity": null, "raman_active": true, "kinetic_energy": "P 51%, O 46%"}, {"frequency_cm-1": 724, "symmetry": "Au", "relative_intensity": 4, "raman_active": false, "kinetic_energy": "P 50%, O 48%"}, {"frequency_cm-1": 727, "symmetry": "Au", "relative_intensity": 10, "raman_active": false, "kinetic_energy": "O 53%, P 44%"}, {"frequency_cm-1": 749, "symmetry": "Ag", "relative_intensity": null, "raman_active": true, "kinetic_energy": "O 57%, P 40%"}, {"frequency_cm-1": 781, "symmetry": "Ag", "relative_intensity": null, "raman_active": true, "kinetic_energy": "P 71%, O 28%", "motion": "stretches P–O"}, {"frequency_cm-1": 796, "symmetry": "Au", "relative_intensity": 4, "raman_active": false, "kinetic_energy": "P 71%, O 28%", "motion": "stretches P–O"}, {"frequency_cm-1": 916, "symmetry": "Au", "relative_intensity": 70, "raman_active": false, "kinetic_energy": "O 86%", "motion": "stretches P–O"}, {"frequency_cm-1": 917, "symmetry": "Ag", "relative_intensity": null, "raman_active": true, "kinetic_energy": "O 86%", "motion": "stretches P–O"}, {"frequency_cm-1": 973, "symmetry": "Au", "relative_intensity": 70, "raman_active": false, "kinetic_energy": "O 70%, P 28%", "motion": "stretches P–O"}, {"frequency_cm-1": 978, "symmetry": "Ag", "relative_intensity": null, "raman_active": true, "kinetic_energy": "O 68%, P 30%", "motion": "stretches P–O"}, {"frequency_cm-1": 1009, "symmetry": "Au", "relative_intensity": 15, "raman_active": false, "kinetic_energy": "O 78%, P 22%", "motion": "stretches P–O"}, {"frequency_cm-1": 1013, "symmetry": "Ag", "relative_intensity": null, "raman_active": true, "kinetic_energy": "O 75%, P 23%", "motion": "stretches P–O"}, {"frequency_cm-1": 1021, "symmetry": "Au", "relative_intensity": 100, "raman_active": false, "kinetic_energy": "O 73%, P 26%", "motion": "stretches P–O"}, {"frequency_cm-1": 1021, "symmetry": "Ag", "relative_intensity": null, "raman_active": true, "kinetic_energy": "O 73%, P 27%", "motion": "stretches P–O"}, {"frequency_cm-1": 1067, "symmetry": "Ag", "relative_intensity": null, "raman_active": true, "kinetic_energy": "O 79%, P 20%", "motion": "stretches P–O"}, {"frequency_cm-1": 1075, "symmetry": "Au", "relative_intensity": 12, "raman_active": false, "kinetic_energy": "O 85%", "motion": "stretches P–O"}, {"frequency_cm-1": 1077, "symmetry": "Ag", "relative_intensity": null, "raman_active": true, "kinetic_energy": "O 90%", "motion": "stretches P–O"}, {"frequency_cm-1": 1080, "symmetry": "Au", "relative_intensity": 29, "raman_active": false, "kinetic_energy": "O 81%, P 17%", "motion": "stretches P–O"}, {"frequency_cm-1": 1101, "symmetry": "Au", "relative_intensity": 11, "raman_active": false, "kinetic_energy": "O 67%, H 21%", "motion": "stretches P–O"}, {"frequency_cm-1": 1115, "symmetry": "Ag", "relative_intensity": null, "raman_active": true, "kinetic_energy": "O 63%, H 23%", "motion": "stretches P–O"}, {"frequency_cm-1": 1134, "symmetry": "Ag", "relative_intensity": null, "raman_active": true, "kinetic_energy": "O 40%, H 40%, P 20%", "motion": "stretches P–O"}, {"frequency_cm-1": 1139, "symmetry": "Au", "relative_intensity": 10, "raman_active": false, "kinetic_energy": "H 43%, O 38%, P 18%"}, {"frequency_cm-1": 1148, "symmetry": "Au", "relative_intensity": 14, "raman_active": false, "kinetic_energy": "O 59%, P 24%, H 16%", "motion": "stretches P–O"}, {"frequency_cm-1": 1168, "symmetry": "Ag", "relative_intensity": null, "raman_active": true, "kinetic_energy": "O 60%, P 27%", "motion": "stretches P–O"}, {"frequency_cm-1": 1202, "symmetry": "Au", "relative_intensity": 84, "raman_active": false, "kinetic_energy": "O 53%, P 45%", "motion": "stretches P–O"}, {"frequency_cm-1": 1205, "symmetry": "Ag", "relative_intensity": null, "raman_active": true, "kinetic_energy": "O 51%, P 43%", "motion": "stretches P–O"}, {"frequency_cm-1": 1228, "symmetry": "Ag", "relative_intensity": null, "raman_active": true, "kinetic_energy": "O 54%, P 44%", "motion": "stretches P–O"}, {"frequency_cm-1": 1231, "symmetry": "Au", "relative_intensity": 81, "raman_active": false, "kinetic_energy": "O 52%, P 46%", "motion": "stretches P–O"}, {"frequency_cm-1": 1235, "symmetry": "Ag", "relative_intensity": null, "raman_active": true, "kinetic_energy": "O 54%, P 45%", "motion": "stretches P–O"}, {"frequency_cm-1": 1242, "symmetry": "Au", "relative_intensity": 34, "raman_active": false, "kinetic_energy": "O 58%, P 42%", "motion": "stretches P–O"}, {"frequency_cm-1": 1257, "symmetry": "Ag", "relative_intensity": null, "raman_active": true, "kinetic_energy": "O 59%, P 41%", "motion": "stretches P–O"}, {"frequency_cm-1": 1312, "symmetry": "Au", "relative_intensity": 8, "raman_active": false, "kinetic_energy": "O 57%, P 43%", "motion": "stretches P–O"}, {"frequency_cm-1": 3320, "symmetry": "Au", "relative_intensity": 83, "raman_active": false, "kinetic_energy": "H 94%", "motion": "stretches O–H"}, {"frequency_cm-1": 3320, "symmetry": "Ag", "relative_intensity": null, "raman_active": true, "kinetic_energy": "H 94%", "motion": "stretches O–H"}]}, "structure": {"cell": {"a": 7.106, "b": 8.645, "c": 8.877, "alpha": 98.75, "beta": 112.02, "gamma": 107.86}, "sites": [["Bi", "2i", 0.0966, 0.2636, 0.261], ["H", "2i", 0.482, 0.8579, 0.7583], ["P", "2i", 0.0795, 0.3855, 0.6599], ["P", "2i", 0.2073, 0.1921, 0.893], ["P", "2i", 0.3884, 0.7104, 0.42], ["P", "2i", 0.4304, 0.8708, 0.1591], ["O", "2i", 0.0416, 0.0305, 0.7563], ["O", "2i", 0.1125, 0.5678, 0.696], ["O", "2i", 0.1734, 0.3156, 0.5547], ["O", "2i", 0.1709, 0.3526, 0.8421], ["O", "2i", 0.1793, 0.7372, 0.4252], ["O", "2i", 0.1927, 0.8009, 0.0421], ["O", "2i", 0.2414, 0.2122, 0.0716], ["O", "2i", 0.3226, 0.5407, 0.3012], ["O", "2i", 0.4331, 0.9385, 0.8092], ["O", "2i", 0.4429, 0.2393, 0.3985], ["O", "2i", 0.4494, 0.2286, 0.9026], ["O", "2i", 0.4783, 0.8585, 0.3452]], "relaxed_in": "r²SCAN", "starting_structure": "a measured one from the Crystallography Open Database"}, "ground_state": {"method": "r²SCAN", "program": "dft", "energy_above_hull_meV_per_atom": 0, "magnetic_order": "none"}, "notes_on_the_results": {"notes": ["The second strongest line, at 1202 cm⁻¹, is 84% as strong as the strongest, so a small error could make them change places.", "The Born charges, as means over directions and each element's atoms, are 4.76 for Bi, 0.76 for H, 3.85 for P and −1.74 for O. A line's dipole needn't follow from the mean Born charges, since their principal values run from 0.41 to 1.31 for H and from −3.59 to −0.85 for O.", "The remaining notes are on the crystal's structure and ground state.", "Without spin–orbit coupling, a wide gap in r²SCAN of an oxide of Bi is typically within about 10% of the measured edge of absorption."]}, "run_times": {"this_property": ["r²SCAN DFPT Γ-point phonons, permittivity and Born charges with their ground state (36 atoms, 24 k-points, further k-points of its own for the field's response): 67 s on 16 vCPUs (AMD EPYC)."]}}